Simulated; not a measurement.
{"material": "amorphous SiO₂/largely crystalline HfO₂ with an oxide layer of Pr, at 10.9×10¹⁴ cations/cm²", "family": "thinner and thicker dipole layers between amorphous silica and largely crystalline hafnia", "design": {"dopant": "Pr", "codopant": null, "share": 50, "cations": 12}, "added_cations_1e14_per_cm2": {"Pr": 10.88}, "method": "Learned potentials made this structure. NEP89 quenched the two films, and PET-MAD relaxed them, and then, with every mass set to 25 u, melted the middle of the stack at 5000 K, held it at 3200 K for 4.5 ps, cooled it to 1400 K in 9 ps and then to 100 K, and relaxed it. r²SCAN in our DFT code at 500 eV (PAW, Γ point, dipole correction) then relaxed it for up to 12 steps, towards 0.12 eV/Å. Atoms tagged 0 stayed where the potentials put them, and those tagged 2 moved as one body. The undoped stacks' and crystalline oxides' values were calculated beforehand in our DFT code, with the same PAW files. A threshold shift is the vacuum step of a blank, which is the same stack with a layer of HfO₂, less this stack's. The learned potential is poor for open 4f shells, so it melted La in place of Pr, and only the DFT relaxation tells the two apart. There Pr is trivalent, with its 4f electrons held in the core, so their levels are left out of the gap. The blank's layer has as many cations as this one. What HSE06 adds to the blank is taken from a blank with eight. No cell was tested for whether bonds still join the silica to the hafnia.", "check_against_measurements": "At this dose the method failed its check. With La, Al and Y, mean shifts from the blank were 0.37 V off, where predicting no shift gives 0.29, though the three came out in the measured order. From the stack with no layer, which wasn't the check's zero, they were 0.20 V off. The measured values were interpolated or scaled from other doses, and the other elements and quantities are unchecked at this one. No measured shift was compared for Pr.", "limits": "There is no silicon channel, gate metal or fixed charge, and the layer was put at the interface by hand. The potentials have no explicit long-range electrostatics. PET-MAD's energies favour large dipoles more than r²SCAN's do, so it probably exaggerates differences between layers. The slab's free faces can set its gap. The melt's height is fixed by an assumed volume for each oxide, which the added thickness mostly repeats.", "note": "This is one small glass. Its step scatters from glass to glass by 0.6 to 1.2 V, depending on the layer, so only the mean of many is a prediction. A state's shares are as our DFT code divides it among the atoms, and another division would give other shares.", "caution": "Some of these results are doubtful; see the notes after them.", "zero_of_the_shifts": "The blank only adds HfO₂ to HfO₂, which should shift nothing, yet its vacuum step lies 0.41 ± 0.05 V from that of the stack with no layer, for an unknown cause. So the zero of these shifts is unsure by about that much, and those from the blank were mostly more negative than the measured ones.", "threshold_shift_of_all_cells_V": {"mean": -0.858, "standard_error": 0.08, "cells": 127, "mean_from_the_stack_with_no_layer": -0.445}, "r2SCAN": {"vacuum_step_hafnia_less_silica_eV": 0.222, "slab_gap_eV": 3.363, "highest_filled_state_shares": {"O": 0.94, "Si": 0.0, "Hf": 0.04, "Pr": 0.02}, "lowest_empty_state_shares": {"O": 0.66, "Si": 0.27, "Hf": 0.0, "Pr": 0.07}, "threshold_shift_V": -1.279, "largest_force_left_eV_per_angstrom": 0.11, "dopants": {"Pr": {"effective_coordination_number": 5.8, "oxygen_bond_angstrom": 2.428, "share_of_its_oxygens_on_Si": 0.5, "share_of_its_oxygens_on_Hf": 0.5}}, "Si_O_Si_bridges": 37, "oxygens_on_one_Si": 21, "O_O_bonds": 0}, "structure_from_the_learned_potentials": {"cell_angstrom": [10.5, 10.5, 31.0], "elements": "O Si O O Si O O O Si O O O Si Si O O Si O O Si Si Si O O O O O O O Si Si O O Si O Si Si O Si O O O O O O O Si O O Si O Si O Si O Si O O O Si O O O Si O O Si Si O O O O O O Hf O O Hf O Hf O Hf O O Hf O O O O O O Hf O O Hf Hf O O Hf O Hf O O O O O O Hf Hf Hf O Hf O Hf Hf O Hf O O O O Hf O O O Hf Hf O O Hf O O O Hf O O Hf O O O Hf O O O Pr O O O Pr Pr Pr O O O Pr Pr O Pr O O O Pr Pr O O Pr O O Pr O O Pr O O", "tags": "111010011110011110000000011011011100110100001000111110100110100100001011222122221211212122112121111122112111112221121122112212211222121112221221111111111111111111111111111111", "positions_angstrom": [[3.23, 5.791, 9.249], [7.549, 1.042, 17.081], [6.006, 6.149, 9.255], [5.727, 4.44, 7.393], [4.86, 8.384, 11.61], [9.86, 3.636, 5.993], [4.069, 10.345, 7.731], [5.022, 9.26, 17.487], [0.892, 8.904, 15.523], [6.89, 3.738, 9.745], [3.6, 8.791, 12.533], [3.89, 1.062, 5.389], [5.192, 7.603, 6.177], [6.634, 0.366, 12.477], [1.466, 7.57, 10.181], [0.853, 4.953, 10.073], [1.626, 6.199, 9.382], [2.062, 2.992, 5.742], [9.553, 6.292, 6.151], [6.739, 4.906, 8.55], [4.602, 10.347, 6.186], [10.162, 10.208, 6.619], [0.714, 2.523, 7.929], [4.682, 3.587, 5.305], [3.867, 2.398, 7.648], [9.443, 5.654, 15.809], [0.546, 10.36, 14.863], [0.279, 1.008, 5.821], [8.704, 1.935, 9.202], [8.907, 9.012, 9.243], [3.622, 2.554, 6.028], [8.022, 10.454, 13.18], [5.518, 0.937, 13.491], [5.532, 6.168, 13.622], [6.201, 0.14, 6.354], [4.479, 6.776, 9.021], [6.595, 8.828, 17.316], [0.603, 1.399, 10.295], [4.22, 1.172, 8.673], [3.26, 1.217, 9.99], [7.399, 4.626, 5.417], [4.439, 8.884, 5.479], [8.222, 4.952, 7.864], [5.248, 6.187, 5.382], [5.83, 1.393, 9.085], [1.017, 6.368, 7.858], [5.783, 4.693, 5.8], [9.318, 7.638, 8.486], [6.14, 1.001, 16.328], [0.854, 4.329, 11.6], [1.815, 0.569, 12.27], [2.055, 1.593, 11.071], [2.027, 3.132, 11.565], [8.778, 4.847, 6.317], [5.991, 9.587, 11.635], [7.301, 9.563, 6.856], [8.658, 9.953, 6.078], [10.085, 3.601, 17.767], [1.255, 5.47, 12.65], [10.303, 7.266, 7.242], [7.118, 1.638, 11.36], [10.142, 0.188, 8.173], [4.367, 7.405, 7.547], [7.146, 2.08, 9.779], [7.586, 9.566, 8.459], [0.325, 8.695, 6.588], [10.347, 1.604, 8.94], [0.586, 2.57, 6.314], [9.883, 3.658, 11.872], [6.732, 8.081, 6.454], [9.394, 9.321, 10.665], [4.467, 8.036, 10.06], [8.82, 9.462, 23.681], [5.32, 6.739, 23.88], [1.821, 8.213, 25.266], [9.288, 1.264, 20.076], [3.562, 1.818, 25.69], [0.067, 0.377, 24.16], [5.313, 4.21, 23.683], [0.067, 5.626, 24.167], [8.111, 5.272, 19.158], [5.322, 8.213, 25.27], [7.124, 3.999, 16.562], [2.967, 5.637, 19.414], [7.068, 0.375, 24.167], [6.756, 8.678, 15.698], [7.066, 1.815, 25.695], [5.806, 0.186, 19.934], [0.07, 9.508, 25.633], [1.818, 6.739, 23.878], [8.026, 3.116, 14.039], [0.307, 2.401, 19.314], [1.817, 1.489, 23.874], [7.267, 1.968, 18.42], [8.814, 2.962, 25.271], [2.06, 9.844, 21.296], [3.08, 3.855, 15.8], [6.643, 3.156, 20.605], [9.242, 8.015, 21.979], [1.027, 4.098, 20.604], [1.815, 2.961, 25.267], [7.073, 9.509, 25.643], [8.805, 1.56, 16.25], [0.02, 9.479, 21.49], [3.57, 7.069, 25.69], [2.75, 7.983, 21.337], [1.368, 1.462, 21.029], [7.358, 1.364, 20.476], [6.725, 3.995, 18.548], [1.814, 6.293, 20.986], [0.067, 1.814, 25.691], [3.568, 5.626, 24.165], [8.819, 6.74, 23.879], [9.013, 3.655, 15.838], [2.198, 3.086, 21.815], [8.817, 1.492, 23.878], [3.057, 4.372, 17.847], [0.031, 6.41, 22.06], [3.572, 9.511, 25.641], [0.071, 7.067, 25.694], [0.5, 0.851, 18.078], [6.938, 6.845, 20.132], [5.325, 9.46, 23.685], [5.318, 1.488, 23.881], [5.551, 5.314, 19.64], [8.821, 8.213, 25.268], [7.067, 5.624, 24.168], [1.001, 7.411, 19.403], [2.217, 2.705, 18.396], [3.567, 0.375, 24.164], [7.058, 4.257, 25.644], [1.824, 9.46, 23.68], [5.22, 7.991, 20.166], [5.314, 2.963, 25.269], [7.204, 8.22, 21.778], [8.894, 7.693, 20.034], [5.526, 9.423, 21.53], [8.809, 4.212, 23.686], [7.072, 7.065, 25.695], [1.815, 4.21, 23.684], [5.25, 4.443, 21.458], [0.06, 4.257, 25.64], [3.563, 4.26, 25.641], [7.021, 0.329, 22.123], [5.256, 2.886, 15.218], [5.368, 4.56, 13.36], [1.908, 5.904, 17.057], [5.464, 6.976, 12.177], [10.055, 6.045, 18.12], [8.652, 7.627, 14.875], [4.533, 9.655, 15.021], [7.738, 10.014, 17.749], [6.819, 5.642, 21.96], [2.41, 8.73, 16.05], [3.262, 7.842, 18.498], [1.448, 1.745, 16.145], [3.751, 0.074, 22.065], [9.768, 1.49, 13.27], [3.394, 5.28, 22.057], [4.478, 6.764, 14.671], [10.273, 8.446, 16.662], [2.184, 5.796, 14.772], [1.312, 8.74, 12.045], [2.579, 9.932, 19.369], [3.95, 2.872, 21.071], [4.233, 1.032, 18.424], [0.615, 7.855, 14.249], [7.184, 6.239, 13.823], [10.069, 9.507, 18.91], [3.604, 1.009, 16.029], [7.043, 7.51, 18.087], [7.601, 4.366, 12.336], [4.834, 3.387, 17.841], [0.156, 3.025, 14.753]]}, "structure_after_r2SCAN": {"cell_angstrom": [10.5, 10.5, 31.0], "elements": "O Si O O Si O O O Si O O O Si Si O O Si O O Si Si Si O O O O O O O Si Si O O Si O Si Si O Si O O O O O O O Si O O Si O Si O Si O Si O O O Si O O O Si O O Si Si O O O O O O Hf O O Hf O Hf O Hf O O Hf O O O O O O Hf O O Hf Hf O O Hf O Hf O O O O O O Hf Hf Hf O Hf O Hf Hf O Hf O O O O Hf O O O Hf Hf O O Hf O O O Hf O O Hf O O O Hf O O O Pr O O O Pr Pr Pr O O O Pr Pr O Pr O O O Pr Pr O O Pr O O Pr O O Pr O O", "tags": "111010011110011110000000011011011100110100001000111110100110100100001011222122221211212122112121111122112111112221121122112212211222121112221221111111111111111111111111111111", "positions_angstrom": [[3.246, 5.78, 9.233], [7.98, 0.939, 16.835], [6.016, 6.163, 9.219], [5.727, 4.44, 7.393], [5.026, 8.385, 11.548], [9.86, 3.636, 5.993], [4.069, 10.345, 7.731], [5.438, 9.18, 17.275], [1.26, 8.855, 15.378], [6.902, 3.736, 9.72], [3.802, 8.758, 12.538], [3.89, 1.062, 5.389], [5.192, 7.603, 6.177], [6.799, 0.356, 12.366], [1.524, 7.621, 10.106], [0.895, 4.983, 10.086], [1.65, 6.219, 9.375], [2.062, 2.992, 5.742], [9.553, 6.292, 6.151], [6.739, 4.906, 8.55], [4.602, 10.347, 6.186], [10.162, 10.208, 6.619], [0.714, 2.523, 7.929], [4.682, 3.587, 5.305], [3.867, 2.398, 7.648], [9.808, 5.589, 15.731], [0.947, 10.337, 14.782], [0.279, 1.008, 5.821], [8.71, 1.962, 9.129], [8.914, 9.012, 9.248], [3.622, 2.554, 6.028], [8.179, 10.42, 13.037], [5.69, 0.916, 13.386], [5.921, 6.155, 13.45], [6.201, 0.14, 6.354], [4.479, 6.776, 9.021], [7.012, 8.763, 17.076], [0.631, 1.417, 10.275], [4.22, 1.172, 8.673], [3.28, 1.152, 9.972], [7.399, 4.626, 5.417], [4.439, 8.884, 5.479], [8.222, 4.952, 7.864], [5.248, 6.187, 5.382], [5.836, 1.409, 9.042], [1.017, 6.368, 7.858], [5.783, 4.693, 5.8], [9.318, 7.638, 8.486], [6.532, 0.914, 16.167], [1.051, 4.328, 11.599], [1.85, 0.585, 12.223], [2.094, 1.604, 11.026], [2.218, 3.142, 11.444], [8.778, 4.847, 6.317], [6.116, 9.612, 11.496], [7.301, 9.563, 6.856], [8.658, 9.953, 6.078], [10.482, 3.5, 17.549], [1.552, 5.459, 12.608], [10.303, 7.266, 7.242], [7.2, 1.648, 11.284], [10.142, 0.188, 8.173], [4.367, 7.405, 7.547], [7.158, 2.082, 9.721], [7.586, 9.566, 8.459], [0.325, 8.695, 6.588], [10.347, 1.604, 8.94], [0.586, 2.57, 6.314], [10.126, 3.594, 11.878], [6.732, 8.081, 6.454], [9.459, 9.348, 10.637], [4.492, 8.048, 10.04], [9.313, 9.379, 23.387], [5.813, 6.656, 23.586], [2.314, 8.13, 24.972], [9.756, 1.121, 19.833], [4.055, 1.735, 25.396], [0.56, 0.294, 23.866], [5.806, 4.127, 23.389], [0.56, 5.543, 23.873], [8.546, 5.181, 18.884], [5.815, 8.13, 24.976], [7.476, 3.957, 16.33], [3.45, 5.593, 19.188], [7.561, 0.292, 23.873], [7.143, 8.665, 15.453], [7.559, 1.732, 25.401], [6.267, 0.118, 19.645], [0.563, 9.426, 25.339], [2.311, 6.656, 23.584], [8.262, 3.009, 13.944], [0.739, 2.3, 19.08], [2.31, 1.406, 23.58], [7.811, 1.914, 18.155], [9.307, 2.879, 24.977], [2.535, 9.768, 21.026], [3.506, 3.854, 15.577], [7.114, 3.064, 20.364], [9.705, 7.91, 21.686], [1.489, 4.036, 20.322], [2.308, 2.878, 24.973], [7.566, 9.426, 25.349], [9.199, 1.432, 15.923], [0.503, 9.364, 21.211], [4.063, 6.986, 25.396], [3.311, 7.933, 21.074], [1.842, 1.39, 20.758], [7.817, 1.274, 20.195], [7.164, 3.903, 18.307], [2.319, 6.267, 20.751], [0.56, 1.731, 25.397], [4.061, 5.543, 23.871], [9.312, 6.656, 23.585], [9.4, 3.614, 15.702], [2.676, 3.026, 21.515], [9.31, 1.409, 23.584], [3.52, 4.315, 17.637], [0.518, 6.324, 21.786], [4.065, 9.428, 25.347], [0.564, 6.984, 25.4], [0.945, 0.812, 17.807], [7.398, 6.764, 19.832], [5.818, 9.377, 23.391], [5.811, 1.405, 23.587], [5.999, 5.233, 19.373], [9.314, 8.13, 24.974], [7.56, 5.542, 23.874], [1.486, 7.388, 19.211], [2.646, 2.66, 18.144], [4.06, 0.292, 23.87], [7.551, 4.174, 25.35], [2.317, 9.377, 23.386], [5.697, 7.922, 19.841], [5.807, 2.88, 24.975], [7.676, 8.148, 21.467], [9.377, 7.567, 19.741], [5.989, 9.343, 21.224], [9.302, 4.129, 23.392], [7.565, 6.982, 25.401], [2.308, 4.127, 23.39], [5.735, 4.362, 21.183], [0.553, 4.174, 25.346], [4.056, 4.177, 25.347], [7.496, 0.238, 21.834], [5.658, 2.814, 15.052], [5.673, 4.56, 13.221], [2.336, 5.854, 16.879], [5.704, 6.999, 12.045], [10.546, 5.958, 17.964], [9.006, 7.477, 14.813], [4.914, 9.598, 14.877], [8.183, 9.923, 17.521], [7.31, 5.566, 21.669], [2.806, 8.56, 15.779], [3.699, 7.776, 18.262], [1.872, 1.805, 15.936], [4.231, 0.008, 21.772], [9.966, 1.364, 13.35], [3.885, 5.194, 21.786], [4.948, 6.775, 14.57], [10.696, 8.361, 16.543], [2.704, 5.871, 14.622], [1.535, 8.759, 12.011], [2.989, 9.861, 19.093], [4.409, 2.812, 20.726], [4.626, 0.971, 18.18], [0.871, 7.848, 14.09], [7.584, 6.204, 13.518], [10.536, 9.448, 18.701], [3.982, 0.95, 15.87], [7.495, 7.409, 17.765], [7.877, 4.223, 12.199], [5.263, 3.281, 17.608], [0.486, 3.033, 14.586]]}, "notes_on_the_results": {"known_limit": "Where our DFT code holds a lanthanide's 4f shell in the core, it uses pslibrary's PAW files with an added f projector. That projector was set by agreement with VASP, so a repeat in VASP isn't wholly independent. "}, "run_times": ["melt and quench of 2 cells with the learned potential PET-MAD, 64 runs (174 atoms): 2,315 to 6,805 s each on 4 vCPUs (AMD EPYC, Intel Xeon).", "r²SCAN relaxation in our DFT code, 128 runs (174 atoms): 188 to 1,014 s each on 16 vCPUs (AMD EPYC, Intel Xeon).", "HSE06 single point in our DFT code, 4 runs (174 atoms): 614 to 946 s each on 16 vCPUs (AMD EPYC, Intel Xeon)."]}